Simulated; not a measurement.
{"formula": "TbErCF2", "space_group": "P3m1", "property": "effective masses", "method": {"name": "r²SCAN without spin–orbit coupling or phonons, as the bare bands' conductivity masses, averaged over each edge's carriers at 300 K", "program": "Our DFT code and BoltzTraP2 26.3.1", "known_error": "We have no test with 4f electrons in the core, and in our tests against HSE06 with spin–orbit coupling, r²SCAN's mean masses were 8% off for the electrons of 12 semiconductors and 13% off for the holes of nine, which were mostly too light."}, "notes": ["A carrier's mass is the harmonic mean over directions.", "The distance to the next band is the least at one k-point, among the states within 0.1 eV of the edge.", "Real 4f levels, which are left out, can lie within the gap, and then take the place of a band edge.", "Coordinates of k are in the reciprocal axes of the conventional cell.", "The remaining notes are on the crystal's structure and ground state.", "Tb and Er are calculated as trivalent, with their 4f electrons held in the core, so those moments and levels are left out. Their PAW files are pslibrary's, regenerated with an added f projector that was set by agreement with VASP.", "Tb's filled 4f level can really lie above the anions' bands, and narrow the gap greatly.", "The gap in r²SCAN is typically 20 to 30% too narrow, by our tests."], "caution": "Some of these results are doubtful; see the notes after them.", "structure": {"cell": {"a": 3.648, "c": 6.271}, "sites": [["Tb", "1a", 0, 0, 0], ["Er", "1b", "1/3", "2/3", 0.4294], ["C", "1c", "2/3", "1/3", 0.2158], ["F", "1a", 0, 0, 0.5939], ["F", "1b", "1/3", "2/3", 0.8182]], "relaxed_in": "r²SCAN", "starting_structure": "a calculated one from the Open Quantum Materials Database"}, "values": {"electron_mass_mₑ": 0.55, "electron_masses_by_direction_mₑ": {"in the ab plane": 0.47, "along c": 0.86}, "electron_density_of_states_mass_mₑ": 1.4, "effective_density_of_conduction_states_at_300_K_per_cm3": 4e+19, "conduction_bottom_at": "M", "distance_to_the_next_conduction_band_eV": 3.04, "hole_mass_mₑ": 2.3, "hole_masses_by_direction_mₑ": {"in the ab plane": 1.6, "along c": 15}, "hole_density_of_states_mass_mₑ": 8.2, "effective_density_of_valence_states_at_300_K_per_cm3": 5.8e+20, "valence_top_at": "near k = (0, 0.03, 0.38)", "distance_to_the_next_valence_band_eV": 0.0}, "ground_state": {"method": "r²SCAN", "program": "our DFT code", "energy_above_hull_meV_per_atom": 2, "magnetic_order_without_4f_moments": "none"}, "notes_on_the_results": {"notes": ["HSE06 puts the valence top at A, so the holes' masses may differ from these."]}, "run_times": {"this_property": ["Our DFT code, r²SCAN single point with band energies, 6 runs (5 atoms, 196 k-points): from 6 s (bands at 1 k-point) to 19 s (bands at 285 k-points) on 4 vCPUs (Intel Xeon), summing to 81 s.", "BoltzTraP2, band interpolation and Boltzmann transport (5 atoms, 3 bands, 591 irreducible k-points): 11 s on 4 vCPUs (AMD EPYC).", "Together these used 6.1 vCPU-minutes."]}}